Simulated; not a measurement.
{"formula": "BaS3O9", "space_group": "P2_1", "property": "refractive index and optical absorption", "method": {"name": "r²SCAN by independent particles, moved to HSE06's gap, without excitons, local fields, phonons or spin–orbit coupling", "program": "dft", "known_error": "In our tests on 54 crystals with direct gaps over 1.2 eV, it missed the refractive index measured below the gap by 3% on average, while Abbe numbers were about a quarter too high, and absorption near the edge was often only half the measured."}, "notes": ["The remaining notes are on the crystal's structure and ground state.", "The gap in r²SCAN is typically 20 to 30% too narrow, by our tests."], "caution": "The crystal's structure or ground state is in some doubt; see the notes after the results.", "structure": {"cell": {"a": 8.088, "b": 7.867, "c": 7.592, "beta": 121.82}, "sites": [["Ba", "2a", 0.2745, 0, 0.3227], ["S", "2a", 0.1066, 0.136, 0.7299], ["S", "2a", 0.2145, 0.5145, 0.2502], ["S", "2a", 0.3748, 0.5221, 0.8743], ["O", "2a", 0.0718, 0.4971, 0.3401], ["O", "2a", 0.0903, 0.5546, 0.0325], ["O", "2a", 0.0181, 0.3013, 0.7036], ["O", "2a", 0.3081, 0.6905, 0.795], ["O", "2a", 0.166, 0.0966, 0.5864], ["O", "2a", 0.2503, 0.0945, 0.944], ["O", "2a", 0.3083, 0.3498, 0.2993], ["O", "2a", 0.3533, 0.6497, 0.3688], ["O", "2a", 0.4278, 0.4149, 0.7565]], "relaxed_in": "r²SCAN", "starting_structure": "a calculated one from the Alexandria database"}, "values": {"refractive_index_at_long_wavelengths": 1.6, "electronic_permittivity": 2.57, "refractive_index_at_589_nm": 1.62, "refractive_index_at_589_nm_by_polarisation": {"nearly perpendicular to the ab plane": 1.58, "at 9° from a": 1.62, "along b": 1.65}, "birefringence_at_long_wavelengths": 0.065, "birefringence_at_589_nm": 0.07, "abbe_number": 53, "onset_of_direct_absorption_at_1_per_μm_eV": 4.8, "onset_above_band_gap_eV": 0.03, "onset_of_direct_absorption_at_10_per_μm_eV": 4.89, "direct_absorption_at_589_nm_per_μm": 0, "efficiency_of_an_ideal_solar_cell_0.5_μm_thick_by_direct_absorption_percent": 0.0}, "ground_state": {"method": "r²SCAN", "program": "dft", "energy_above_hull_meV_per_atom": 3, "magnetic_order": "none"}, "notes_on_the_results": {"notes": ["Every transition is moved up by 1.37 eV, which makes the least direct gap 4.80 eV, as in HSE06. The band gap in HSE06 is 4.77 eV, and without phonons nothing is absorbed between the two.", "The transition across r²SCAN's least direct gap, at Γ, is forbidden or nearly so: its Kane energy 2|p|²/m is under 0.01 eV. No transition at that point up to 3.0 eV higher has a mean Kane energy of 1 eV. But absorption is strong just above that gap, so the transition across the least direct gap doesn't describe the edge.", "Some polarisation reaches 1 per μm at 4.80 eV, and at 5.33 eV all of them do, a spread of 0.53 eV. The first polarisation lies at 45° from a and the last at 4° from c, 73° apart. In between, the strongest absorption falls back to 0.01 per μm, at 5.10 eV.", "Up to 12 eV, the mean ε₂, smoothed, has 6 peaks, of which the lowest in energy and the most prominent are 0.36 at 4.9 eV, 0.56 at 5.4 eV, 1.5 at 6.8 eV and 3.4 at 10.6 eV.", "The onsets share the error of HSE06's gap. In our tests on crystals other than halides to which it gave 4 to 6 eV, HSE06 missed 14 measured band gaps by 0.4 eV on average, nearly always too narrow, and 28 edges of absorption by as much, either way.", "The remaining notes are on the crystal's structure and ground state.", "The crystal's relaxation moved far from the starting structure."]}, "run_times": {"this_property": ["HSE06 single point with band energies (26 atoms, 20 k-points, bands at 6 k-points): 43 s on 16 vCPUs (AMD EPYC).", "r²SCAN single point with independent-particle optics (26 atoms, 48 k-points, 95 empty bands): 18 min on 4 vCPUs (AMD EPYC).", "r²SCAN single point with independent-particle optics (26 atoms, 48 k-points, 1 k-point for the optics, 53 empty bands): 27 s on 16 vCPUs (AMD EPYC).", "Together these used 90 vCPU-minutes."]}}